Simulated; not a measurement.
{"property": "how strain changes a hop's barrier", "host": "bixbyite In2O3", "formula": "In2O3", "defect": "an interstitial Au", "symbol": "Au_i", "method": "Plane-wave PAW DFT, in a supercell of 160 sites with one k-point away from Γ, Gaussian smearing of 0.01 eV and no symmetry, at 0 K and without vibrations, dispersion or spin–orbit coupling. The starts are the lowest form and the highest saddle of the lowest path for long-range travel that a search with elastic bands had found in r²SCAN, without strain and with an older build. r²SCAN relaxed the atoms to 0.005 eV/Å without strain, and to 0.01 at each strain of the series. The saddle, to twice those forces, came from a minimum-mode search that tested its curvature and order once but not its ends, and was mostly followed by relaxations across that mode and our own Newton steps along it. HSE06 and PBEsol each moved the atoms again, without strain. Each method has its own lattice and elastic constants, and its cutoff's middle is 570 eV in r²SCAN, 510 eV in HSE06 and 510 eV in PBEsol. Each relaxed cell was searched for lower electronic states. A strained one starts from the unstrained structure and magnetic order, so another form may come lower under strain. Dipoles come from the stress less the perfect supercell's, averaged over the defect's own symmetry. Charged formation energies have Kumagai and Oba's correction, with r²SCAN's static permittivity and its slope in the strain. Their dipoles take the band edge's own slope, in place of the program's estimated offset. A barrier is a plain difference of energies.", "known_error": "This kind missed its check against measurements. The main methods missed five measured migration volumes, all small, by 93% of their mean size on average. Only one was in a host with a gap, germanium, where r²SCAN has the right sign but over twice the size. No saddle's anisotropy was checked. A migration volume can depend on the supercell's size, mostly in oxides and Ge. In r²SCAN a larger supercell changed 13 of 77 migration volumes by over 10% and 0.5 Å³, with a median of 19% among those. Ten of them were among the 32 in oxides, and two among the five in Ge.", "definitions": "Strain and stress are positive in tension. The conventional cell's a lies along x and its b in the plane of x and y, and tensors are listed as xx, yy, zz, yz, xz and xy. The elastic dipole is minus the formation energy's slope in the strain, with the atoms' chemical potentials fixed. The relaxation volume is that energy's slope in the pressure, where 1 Å³ is 6.24 meV/GPa. It's the crystal's change of volume at a fixed number of sites. An atom's listed neighbours are only its nearest, and may leave out bonds that are over about a tenth longer. A charged defect's values depend on where its electrons go, and have the Fermi level tied to the valence band's top unless they name the conduction band. Where a strain splits either edge, dipoles and slopes take its mean. The barrier is the saddle's energy over the lowest form's, which needn't lie beside it, and leaves out the defect's formation. The migration dipole is the saddle's less the mean over the lowest form's orientations, and a positive migration volume means that pressure raises the barrier. Under biaxial strain the crystal is a film on the named plane with a free face, and under uniaxial stress a bar along the named direction with free sides, both by linear elasticity. Slopes are for the printed orientation under each equivalent plane or direction. The series takes at each sign the one that lowers the energy most, as if the defect could turn, and does so for the form and the saddle separately, so it gives the easiest copy of this hop, which needn't be enough for long-range travel. The barrier's slopes hold only while a strain splits the lowest form's orientations by less than kT.", "notes": ["This charge needn't be the stable one at a given Fermi level."], "host_crystal": {"space_group": "Ia-3", "a_b_c_Å": {"r²SCAN": [10.157, 10.157, 10.157], "HSE06": [10.139, 10.139, 10.139], "PBEsol": [10.161, 10.161, 10.161]}, "volume_per_atom_Å3": {"r²SCAN": 13.1, "HSE06": 13.03, "PBEsol": 13.11}, "bulk_modulus_GPa": {"r²SCAN": 169, "HSE06": 171, "PBEsol": 159}, "elastic_constants_in_r²SCAN_GPa": {"C11": 254, "C12": 127, "C44": 65}, "band_gap_eV": {"r²SCAN": 1.67, "HSE06": 2.64, "PBEsol": 1.04}, "gap_under_pressure_meV_per_GPa": {"r²SCAN": 33.7, "HSE06": 37.1, "PBEsol": 33.1}}, "lowest_form": {"charge": 1, "net_spin_μB": 0, "structure_in_r²SCAN": {"point_group_within_0.1_Å": "1", "in_words": "One Au lies between the sites, with 2 O at 2.02 to 2.05 Å, 1 In at 2.49 Å, 1 In at 2.70 Å and 2 In at 2.89 to 2.91 Å. The host's other largest moves are In by 0.80 Å, O by 0.41 Å and O by 0.37 Å.", "nearest_atoms_Å": ["Au 0.00 0.00 0.00", "O 1.70 -1.09 0.11", "O -1.23 1.63 -0.12", "In 0.87 0.80 -2.20", "In -2.21 0.51 1.47", "In 0.55 -2.62 1.08", "In 0.48 2.70 0.99"]}, "Bader_charges_and_volumes_in_r²SCAN": "Au +0.36 e and 17.8 Å³; the perfect host's In +1.96 e and 12.3 Å³; the perfect host's O -1.30 e and 13.6 Å³", "elastic_dipole_eV": {"r²SCAN": [18.1, 21.4, 19.6, -4.1, -4.3, -1.7], "HSE06": [18.4, 21.7, 19.9, -3.9, -4.3, -2.0], "PBEsol": [16.9, 19.9, 18.5, -3.8, -4.1, -1.5]}, "relaxation_volume_Å3": {"r²SCAN": 18.7, "HSE06": 18.7, "PBEsol": 18.6}, "relaxation_volume_with_the_Fermi_level_at_the_conduction_band_Å3": {"r²SCAN": 24.1, "HSE06": 24.7, "PBEsol": 23.9}}, "saddle": {"charge": 1, "net_spin_μB": 0, "structure_in_r²SCAN": {"point_group_within_0.1_Å": "1", "in_words": "One Au lies between the sites, with 2 O at 2.01 to 2.04 Å, 2 In at 2.51 to 2.63 Å and 1 In at 2.81 Å. One O has 1 Au at 2.01 Å and 2 In at 2.07 to 2.12 Å, and lies 0.55 Å from a site of O, which in the perfect crystal has 4 neighbours at a mean 2.19 Å. The host's other largest moves are In by 0.51 Å, O by 0.43 Å, In by 0.36 Å and In by 0.30 Å.", "nearest_atoms_Å": ["O -0.94 -0.14 0.33", "Au 0.94 0.14 -0.33", "O 2.06 1.84 -0.12", "In -2.03 -1.63 1.28", "In -2.04 0.62 -1.32", "In 0.51 0.65 2.09", "In 0.30 -2.14 -1.47", "In 3.43 0.79 -1.46"]}, "Bader_charges_and_volumes_in_r²SCAN": "Au +0.30 e and 18.9 Å³; O -1.13 e and 11.5 Å³", "elastic_dipole_eV": {"r²SCAN": [27.4, 21.2, 24.7, 1.3, -3.4, 4.6], "HSE06": [27.3, 21.4, 24.6, 1.6, -3.5, 4.8], "PBEsol": [25.3, 19.9, 23.2, 1.3, -3.1, 4.4]}, "relaxation_volume_Å3": {"r²SCAN": 23.2, "HSE06": 22.9, "PBEsol": 23.0}, "relaxation_volume_with_the_Fermi_level_at_the_conduction_band_Å3": {"r²SCAN": 28.6, "HSE06": 28.8, "PBEsol": 28.3}}, "hop": {"largest_moves_between_its_ends": "Au by (1.0, -0.5, -0.7) Å", "barrier_eV": {"r²SCAN": 0.99, "HSE06": 0.95, "PBEsol": 0.92}, "migration_dipole_eV": {"r²SCAN": [7.6, 1.5, 5.0, 1.3, -3.4, 4.6], "HSE06": [7.3, 1.4, 4.7, 1.6, -3.5, 4.8], "PBEsol": [6.9, 1.5, 4.7, 1.3, -3.1, 4.4]}, "migration_volume_Å3": {"r²SCAN": 4.5, "HSE06": 4.2, "PBEsol": 4.4}, "slopes_of_the_barrier": {"meV_per_%_of_biaxial_strain": {"(0 0 1)": {"r²SCAN": -41, "HSE06": -41, "PBEsol": -36}, "(0 1 0)": {"r²SCAN": -111, "HSE06": -106, "PBEsol": -101}, "(1 0 0)": {"r²SCAN": 12, "HSE06": 11, "PBEsol": 7}}, "meV_per_%_of_strain_under_uniaxial_stress": {"[1 1 0]": {"r²SCAN": -74, "HSE06": -78, "PBEsol": -70}, "[1 -1 0]": {"r²SCAN": 46, "HSE06": 50, "PBEsol": 46}, "[1 0 -1]": {"r²SCAN": -83, "HSE06": -82, "PBEsol": -75}, "[1 0 1]": {"r²SCAN": 7, "HSE06": 10, "PBEsol": 7}, "[0 1 -1]": {"r²SCAN": 21, "HSE06": 25, "PBEsol": 19}, "[0 1 1]": {"r²SCAN": -13, "HSE06": -17, "PBEsol": -15}}}, "classical_rates_with_an_assumed_prefactor_of_1e13_per_s": {"at_400_°C": {"log10_of_hops_per_s": {"r²SCAN": 5.6, "HSE06": 5.9, "PBEsol": 6.1}, "factor_at_1_GPa_of_pressure": {"r²SCAN": 0.62, "HSE06": 0.64, "PBEsol": 0.62}, "range_of_the_methods_in_decades": 0.5}}}, "agreement_of_the_methods": "Each of the defect's volumes and slopes has 3 methods. Of the 14 that aren't close to zero, they agree on every sign, and their range is a median 10% of the largest size.", "series_in_r²SCAN": {"hydrostatic_pressure": {"volume_change_%": [-1.5, 0.0, 1.5], "pressure_GPa": [2.63, 0.0, -2.44], "lowest_form": {"mean_distance_from_Au_to_its_2_nearest_O_Å": [2.03, 2.034, 2.037]}, "saddle": {"mean_distance_from_Au_to_its_2_nearest_O_Å": [2.012, 2.025, 2.039]}, "barrier_eV": [1.061, 0.987, 0.92]}, "biaxial_strain_on_(0 0 1)_unless_another_is_named": {"strain_%": [-2.0, -1.0, 0.0, 1.0, 2.0], "stress_GPa": [-5.35, -2.6, 0.0, 2.47, 4.81], "volume_change_per_unit_strain": 1.0, "lowest_form": {"plane": ["(0 1 0)", "(0 1 0)", null, "(1 0 0)", "(1 0 0)"], "mean_distance_from_Au_to_its_2_nearest_O_Å": [2.037, 2.035, 2.034, 2.036, 2.039]}, "saddle": {"plane": ["(1 0 0)", "(1 0 0)", null, "(0 1 0)", "(0 1 0)"], "mean_distance_from_Au_to_its_2_nearest_O_Å": [2.021, 2.023, 2.025, 2.036, 2.052]}, "barrier_eV": [1.044, 1.012, 0.987, 0.913, 0.849]}, "uniaxial_stress_along_[1 1 0]_unless_another_is_named": {"strain_%": [-1.0, 0.0, 1.0], "stress_GPa": [-1.76, 0.0, 1.7], "volume_change_per_unit_strain": 0.34, "lowest_form": {"direction": ["[1 0 1]", null, "[0 1 -1]"], "mean_distance_from_Au_to_its_2_nearest_O_Å": [2.034, 2.034, 2.035]}, "saddle": {"direction": ["[1 -1 0]", null, "[1 0 -1]"], "mean_distance_from_Au_to_its_2_nearest_O_Å": [2.032, 2.025, 2.031]}, "barrier_eV": [1.008, 0.987, 0.966]}}, "run_times": ["r²SCAN relaxation and search for lower states of the perfect supercell, in the DFT code (160 atoms): 91 s on 16 vCPUs (AMD EPYC).", "r²SCAN relaxation and search for lower states, in the DFT code (161 atoms): 179 s on 16 vCPUs (Intel Xeon).", "r²SCAN relaxations and searches for lower states under strain of the perfect supercell, in the DFT code, 7 runs (160 atoms): 141 to 301 s each on 16 vCPUs (AMD EPYC).", "r²SCAN relaxations and searches for lower states under strain, in the DFT code (161 atoms): 1,064 s on 16 vCPUs (AMD EPYC).", "r²SCAN saddle search and search for lower states, in the DFT code (161 atoms): 491 s on 16 vCPUs (AMD EPYC).", "r²SCAN saddle searches and searches for lower states under strain, in the DFT code (161 atoms): 2,053 s on 16 vCPUs (Intel Xeon).", "HSE06 relaxation and search for lower states of the perfect supercell, in the DFT code (160 atoms): 33 s on one H200.", "HSE06 relaxation and search for lower states, in the DFT code (161 atoms): 34 s on one H100.", "HSE06 saddle search and search for lower states, in the DFT code (161 atoms): 34 s on one H100.", "PBEsol relaxation and search for lower states of the perfect supercell, in the DFT code (160 atoms): 94 s on 8 vCPUs (AMD EPYC).", "PBEsol relaxation and search for lower states, in the DFT code (161 atoms): 116 s on 8 vCPUs (AMD EPYC).", "PBEsol saddle search and search for lower states, in the DFT code (161 atoms): 701 s on 8 vCPUs (Intel Xeon)."]}